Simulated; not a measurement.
{"material": "amorphous C₆₀B₄₀ at 2.356 g/cm³", "nominal_atomic_percent": {"B": 40.0, "C": 60.0}, "how_its_cells_were_made": "Learned potentials (NEPs) cooled 6 melts of about 100 atoms (starting temperature 3600 to 3900 K) at 8 to 34 K/ps, at the stated density. Of several coolings of each, the amorphous one of lowest energy was annealed by the learned potential PET-MAD. The amorphous ones were 6 from NEP89. VASP, in r²SCAN+rVV10 without spin, then relaxed each glass's atoms at 0 K. Springs hindered gas molecules from forming while it was hot. The density is an input. So fast a quench leaves far more dangling bonds than a real film has, and the composition may really crystallise or unmix.", "cell": "Number 5 of 6. One cell's values scatter about the glass's.", "atoms_in_the_cell": {"B": 40, "C": 60}, "structure": {"method": "A learned potential's quench, last relaxed in r²SCAN+rVV10 by our DFT code.", "cubic_cell_side_angstrom": 9.332, "positions_angstrom": {"B": [[3.2, 3.3, 0.31], [1.3, 2.39, 2.36], [8.72, 2.32, 0.48], [5.13, 2.44, 5.97], [2.23, 2.09, 7.94], [6.35, 8.59, 8.24], [8.69, 3.9, 8.62], [5.59, 9.22, 5.54], [7.23, 8.28, 2.49], [0.36, 1.72, 7.26], [4.17, 5.71, 0.04], [4.47, 0.82, 7.67], [5.97, 5.14, 2.77], [5.85, 5.56, 6.15], [8.78, 7.38, 5.76], [1.68, 3.2, 5.22], [4.62, 4.82, 4.93], [6.56, 4.46, 7.31], [4.76, 4.74, 7.59], [1.19, 0.71, 4.14], [6.0, 1.68, 1.57], [1.2, 5.71, 8.27], [0.13, 5.65, 1.49], [6.26, 7.12, 0.7], [7.42, 1.94, 7.23], [7.66, 6.33, 2.79], [6.0, 2.23, 8.54], [2.15, 8.15, 8.71], [8.66, 8.01, 0.56], [2.79, 8.69, 3.51], [3.33, 0.54, 5.49], [7.26, 4.71, 4.91], [3.2, 5.76, 3.38], [6.9, 4.62, 0.42], [0.6, 5.78, 4.25], [8.18, 6.44, 8.6], [2.15, 7.54, 4.69], [1.5, 7.76, 7.13], [5.43, 3.29, 3.41], [2.6, 5.77, 5.96]], "C": [[7.6, 4.99, 8.33], [3.61, 2.84, 1.77], [7.81, 3.01, 3.0], [0.21, 6.71, 0.3], [8.69, 8.74, 2.07], [6.16, 2.94, 7.07], [7.81, 0.67, 6.4], [5.34, 7.46, 7.72], [3.11, 0.93, 8.29], [5.34, 7.27, 3.85], [0.87, 4.31, 8.81], [2.79, 5.7, 1.99], [5.32, 0.38, 0.9], [0.08, 5.98, 5.86], [2.16, 5.96, 4.48], [0.3, 8.42, 6.51], [4.67, 0.97, 6.11], [7.1, 9.16, 5.48], [5.94, 8.5, 1.71], [1.24, 8.49, 3.77], [1.76, 3.1, 9.12], [2.98, 2.82, 4.32], [0.28, 7.91, 2.89], [3.37, 8.39, 5.02], [5.08, 6.83, 8.89], [4.44, 4.17, 9.06], [8.82, 4.78, 5.22], [7.5, 7.82, 8.94], [1.66, 2.36, 6.51], [5.72, 0.66, 8.71], [2.18, 1.5, 5.12], [2.9, 9.33, 0.05], [2.81, 6.1, 0.78], [0.22, 1.48, 3.26], [5.73, 3.45, 0.38], [3.83, 9.32, 1.08], [4.47, 3.22, 4.69], [8.55, 2.32, 8.26], [4.8, 5.77, 3.67], [5.05, 6.91, 6.37], [6.73, 5.75, 1.56], [6.92, 7.3, 3.8], [7.59, 1.9, 1.96], [2.71, 2.73, 2.84], [9.16, 0.37, 6.73], [0.27, 3.69, 4.66], [5.08, 2.92, 1.93], [4.81, 7.87, 5.18], [7.62, 7.94, 4.95], [3.71, 8.66, 2.36], [1.76, 6.74, 9.32], [8.59, 0.87, 2.36], [9.03, 2.83, 3.65], [9.31, 6.42, 2.91], [4.14, 5.52, 6.38], [0.24, 4.21, 0.86], [6.85, 3.92, 3.63], [4.94, 8.13, 2.67], [1.33, 6.11, 6.79], [0.8, 2.75, 0.98]]}}, "density": {"method": "It's an input.", "g_per_cm3": 2.36}, "pressure": {"method": "The static pressure at that density, in r²SCAN+rVV10 by our DFT code.", "known_error": "It was within 1.5 GPa of VASP's in 19 films. It depends on the quench, and isn't a prediction of a deposited film's stress.", "gpa": -3.4}, "thermal_conductivity": {"method": "Calculated by the harmonic theory of Allen and Feldman, in r²SCAN+rVV10 without spin, by our plane-wave PAW DFT code. That relaxed the cell's atoms again at its volume, to 0.003 eV/Å, and found its force constants by perturbation theory, at 500 eV and the k-point (¼, ¼, ¼). They were interpolated to 4×4×4 wavevectors. The long-ranged forces of the Born charges are left out in this cell, where the filled and empty levels at that k-point, which may be a defect's, lie within 0.5 eV, and the levels there are smeared by 0.05 eV. A mode's diffusivity sums its couplings to the others by the heat flux, and we gave that sum's delta function a Gaussian's standard deviation of 2.4 meV, which is four spacings of the lower half of the modes. The modes have Bose–Einstein statistics, and the structure is frozen at every temperature. Anharmonicity, the long free paths of sound waves, any electrons' heat and a film's interfaces are left out.", "known_error": "It failed its check, and can read far too low. For 17 films of silicon nitride, silicon and carbon at room temperature, it gave a median 0.7 of the measured value, and 0.4 to 1.0 for eight in ten. It told them apart no better than one constant does. Hydrogenated silicon came out at a third of the measured value, and a bulk diamond-like carbon at under a tenth. Three carbon films read 0.8 to 1.5 at room temperature, and 0.4 to 0.9 at 100 K.", "cautions": ["Some of these results are doubtful; see the notes after them."], "at_300_k_w_per_m_k": 1.75, "along_x_y_and_z_at_300_k_w_per_m_k": [1.83, 1.67, 1.74], "by_temperature_w_per_m_k": {"100 K": 0.454, "150 K": 0.824, "200 K": 1.18, "250 K": 1.49, "300 K": 1.75, "400 K": 2.11, "500 K": 2.34, "600 K": 2.49}, "notes_on_the_results": {"cautions": ["In this cell, halving or doubling the Gaussian changes the value at 100 K by 20%."]}}, "run_times": ["r²SCAN+rVV10 relaxation, perturbation theory and Allen–Feldman sums in our DFT code (100 atoms): 319 s on 16 vCPUs (AMD EPYC)."]}